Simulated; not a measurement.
{"formula": "TiGaAl", "space_group": "I4_1/amd", "property": "plasma frequency and Fermi velocity", "method": {"name": "r²SCAN", "program": "The DFT code and BoltzTraP2 26.3.1", "known_error": "In our tests on 28 metals, its plasma frequencies missed the measured ones by 13% in the median and were mostly too high, most of all in the magnets Fe and FeSn, at 1.7 and 2.6 times the measured."}, "notes": ["BoltzTraP2 interpolated the bands from 273 irreducible k-points. The sums over the Fermi surface are at 300 K, without spin–orbit coupling. The plasma frequency is Drude's, unscreened. All electrons are taken to have one mean free path λ, which isn't calculated. Correlations that make electrons heavier are left out."], "structure": {"origin_choice": 2, "cell": {"a": 3.919, "c": 24.063}, "sites": [["Ti", "8e", 0, 0.25, 0.2969], ["Ga", "8e", 0, 0.25, 0.7893], ["Al", "8e", 0, 0.25, 0.1251]], "relaxed_in": "r²SCAN", "starting_structure": "a calculated one from the Open Quantum Materials Database"}, "values": {"plasma_frequency_eV": 3.5, "rms_fermi_velocity_1e5_m_per_s": 5.0, "resistivity_times_mean_free_path_1e-16_ohm_m2": 20.7, "lowest_plasma_frequency_eV": 3.02, "highest_plasma_frequency_eV": 3.72, "resistivity_times_mean_free_path_along_best_axis_1e-16_ohm_m2": 18.0, "resistivity_times_mean_free_path_along_worst_axis_1e-16_ohm_m2": 29.4}, "ground_state": {"method": "r²SCAN", "program": "dft", "energy_above_hull_meV_per_atom": 1, "magnetic_order": "none"}, "notes_on_the_results": {"notes": ["The plasma frequency is 3.72 eV in the ab plane and 3.02 along c, with a root mean square of 3.50. On their own k-mesh, these sums have 0.29 states per eV and atom at the Fermi level.", "The resistivity times λ is 18.0 × 10⁻¹⁶ Ω m² in the ab plane and 29.4 along c, with a harmonic mean of 20.7."]}, "run_times": {"this_property": ["r²SCAN single point with band energies (12 atoms, 256 k-points, bands at 51 k-points): 16 s on 4 vCPUs (AMD EPYC).", "r²SCAN single point with band energies, 4 runs (12 atoms, 256 k-points): from 10 s (bands at 119 k-points) to 21 s (bands at 320 k-points) on 16 vCPUs (AMD EPYC), summing to 67 s.", "BoltzTraP2, band interpolation and Boltzmann transport, 3 runs (12 atoms, 7 bands): from 3 s (119 irreducible k-points) to 4 s (51 irreducible k-points) on 4 vCPUs (AMD EPYC), summing to 10 s.", "Together these used 20 vCPU-minutes."]}}